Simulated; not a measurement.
{"formula": "InRuO4", "space_group": "P2/c", "property": "Bader charges", "method": {"name": "r²SCAN, with Bader's analysis of the density", "program": "our DFT code", "known_error": "In our tests on over 100 crystals, our DFT code's and VASP's mean charges of an element differed by 0.01 e in the median, and by about 0.3 e at most, in perchlorates, where our DFT code's match a calculation with all the electrons."}, "notes": ["A Bader charge is not an oxidation state: in a salt it's usually smaller, and in an alloy it also counts how the atoms share the space.", "Our own script averages the atoms' charges, and gives any maximum of the density on a bond between two like atoms of a non-metal or metalloid to those atoms.", "The remaining notes are on the crystal's structure and ground state.", "r²SCAN can choose the wrong magnetic order, or give one to a crystal that really has none."], "caution": "The crystal's structure or ground state is in some doubt; see the notes after the results.", "values": {"mean_charges_e": {"In": 2.03, "Ru": 2.15, "O": -1.05}, "mean_basin_volumes_Å3": {"In": 11.5, "Ru": 10.0, "O": 12.1}}, "structure": {"cell": {"a": 4.688, "b": 5.74, "c": 5.197, "beta": 92.83}, "sites": [["In", "2e", 0, 0.1725, 0.25], ["Ru", "2f", 0.5, 0.6535, 0.25], ["O", "4g", 0.2465, 0.1241, 0.6017], ["O", "4g", 0.2838, 0.3986, 0.0581]], "relaxed_in": "r²SCAN", "starting_structure": "a calculated one from the Open Quantum Materials Database"}, "ground_state": {"method": "r²SCAN", "program": "our DFT code", "energy_above_hull_meV_per_atom": 0, "magnetic_order": "antiferromagnetic"}, "notes_on_the_results": {"notes": ["The remaining notes are on the crystal's structure and ground state.", "Without a U, the gap in r²SCAN of a compound with moments on an open d shell can be several times too narrow.", "The ground state leaves out spin–orbit coupling, which is strong on Ru, and can change or remove the moments, and with them the order and any gap."]}, "run_times": {"this_property": ["Our DFT code, r²SCAN single point with Bader charges (12 atoms, 280 k-points, spin-polarised): 29 s on 16 vCPUs (AMD EPYC)."]}}